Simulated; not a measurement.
{"material": "amorphous SiO₂/largely crystalline HfO₂ with an oxide layer of 75% Sm and 25% Ta", "family": "dipole layers between amorphous silica and largely crystalline hafnia", "design": {"dopant": "Sm", "codopant": "Ta", "share": 25}, "added_cations_1e14_per_cm2": {"Sm": 5.44, "Ta": 1.81}, "method": "Learned potentials made this structure. NEP89 quenched the two films, and PET-MAD relaxed them, and then, with every mass set to 25 u, melted the middle of the stack at 5000 K, held it at 3200 K for 4.5 ps, cooled it to 1400 K in 9 ps and then to 100 K, and relaxed it. r²SCAN in our DFT code at 500 eV (PAW, Γ point, dipole correction) then relaxed it for up to 12 steps, towards 0.12 eV/Å. Atoms tagged 0 stayed where the potentials put them, and those tagged 2 moved as one body. The undoped stacks' and crystalline oxides' values were calculated beforehand in our DFT code, with the same PAW files. A threshold shift is the vacuum step of a blank, which is the same stack with a layer of HfO₂, less this stack's. The learned potential is poor for open 4f shells, so it melted Y in place of Sm, and only the DFT relaxation tells the two apart. There Sm is trivalent, with its 4f electrons held in the core, so their levels are left out of the gap.", "check_against_measurements": "This method missed its check: for six elements, differences between mean shifts were 0.32 V off, where 0.25 was allowed and predicting no change gives 0.44. That supports a large change's direction, and not its size. The other quantities are unchecked. No measured shift was compared for Sm.", "limits": "There is no silicon channel, gate metal or fixed charge, and the layer was put at the interface by hand. The potentials have no explicit long-range electrostatics. PET-MAD's energies favour large dipoles more than r²SCAN's do, so it probably exaggerates differences between layers. The slab's free faces can set its gap. The melt's height is fixed by an assumed volume for each oxide, which the added thickness mostly repeats.", "note": "This is one small glass. Its step scatters from glass to glass by 0.6 to 1.2 V, depending on the layer, so only the mean of many is a prediction. A state's shares are as our DFT code divides it among the atoms, and another division would give other shares.", "caution": "Some of these results are doubtful; see the notes after them.", "zero_of_the_shifts": "The blank only adds HfO₂ to HfO₂, which should shift nothing, yet its vacuum step lies 0.26 ± 0.05 V from that of the stack with no layer, for an unknown cause. So the zero of these shifts is unsure by about that much, and those from the blank were mostly more negative than the measured ones.", "threshold_shift_of_all_cells_V": {"mean": -0.351, "standard_error": 0.07, "cells": 128, "mean_from_the_stack_with_no_layer": -0.087}, "r2SCAN": {"vacuum_step_hafnia_less_silica_eV": 0.646, "slab_gap_eV": 2.686, "highest_filled_state_shares": {"O": 0.96, "Si": 0.0, "Hf": 0.04, "Sm": 0.0, "Ta": 0.0}, "lowest_empty_state_shares": {"O": 0.35, "Si": 0.02, "Hf": 0.03, "Sm": 0.04, "Ta": 0.56}, "threshold_shift_V": -1.941, "largest_force_left_eV_per_angstrom": 0.113, "dopants": {"Sm": {"effective_coordination_number": 5.52, "oxygen_bond_angstrom": 2.32, "share_of_its_oxygens_on_Si": 0.38, "share_of_its_oxygens_on_Hf": 0.68}, "Ta": {"effective_coordination_number": 4.57, "oxygen_bond_angstrom": 1.908, "share_of_its_oxygens_on_Si": 0.6, "share_of_its_oxygens_on_Hf": 0.1}}, "Si_O_Si_bridges": 40, "oxygens_on_one_Si": 16, "O_O_bonds": 0}, "structure_from_the_learned_potentials": {"cell_angstrom": [10.5, 10.5, 29.0], "elements": "O O Si O O O O Si O O O Si O O O Si O Si Si O O O O O O O Si O Si Si O O O Si O O Si O Si O Si O O O O Si O O Si O Si O O O O Si O O Si O O Si Si O O Si Si O Si Si O O O O Hf O O O O O O O O O Hf Hf O Hf Hf O O Hf O Hf O O O Hf O Hf Hf O O O O O O Hf Hf O O O Hf Hf O O Hf O Hf O O Hf O O O Hf O O O O Hf Hf O Hf O O O Hf O O O O Hf Hf Sm O O Sm O Sm O O Ta Sm Sm O Ta O Sm O O O O O O O", "tags": "1000100110000110010010110010011010101111100110011111001110000100111100112212111222122212111221121121212122212211121212112222122111122211211121211111111111111111111111", "positions_angstrom": [[6.504, 9.397, 9.602], [10.329, 9.98, 5.268], [3.38, 1.358, 5.971], [6.757, 5.049, 8.165], [0.913, 9.338, 9.666], [6.169, 8.656, 5.468], [4.841, 9.188, 7.65], [3.919, 7.136, 10.506], [10.012, 0.024, 13.744], [3.032, 5.545, 5.043], [8.821, 7.913, 5.344], [7.364, 7.682, 6.011], [7.902, 3.769, 6.196], [8.065, 7.428, 10.133], [2.957, 2.39, 10.239], [0.332, 0.782, 6.086], [10.494, 8.426, 7.376], [4.005, 2.136, 9.035], [10.331, 9.633, 8.465], [9.469, 2.91, 8.192], [9.102, 4.372, 10.41], [4.723, 3.605, 8.792], [4.436, 6.404, 11.909], [4.806, 0.781, 9.525], [10.488, 4.592, 6.488], [1.016, 7.548, 5.077], [10.193, 3.589, 9.498], [3.54, 8.05, 5.705], [9.413, 3.357, 6.631], [8.447, 9.92, 13.597], [9.8, 3.933, 13.04], [0.295, 0.471, 7.69], [0.456, 2.623, 10.546], [10.304, 8.426, 5.746], [4.458, 6.216, 9.273], [1.853, 0.997, 5.65], [1.177, 8.429, 10.968], [8.325, 8.828, 12.401], [1.875, 2.875, 11.362], [2.125, 4.31, 12.003], [10.375, 4.813, 14.346], [9.912, 2.078, 5.764], [6.963, 6.157, 5.707], [0.049, 7.91, 16.197], [0.806, 4.659, 8.956], [3.625, 4.202, 5.809], [1.872, 6.428, 7.208], [2.304, 7.218, 10.872], [7.71, 8.544, 9.031], [4.151, 8.71, 10.17], [5.518, 4.941, 9.202], [9.121, 4.74, 15.409], [3.558, 1.579, 7.578], [3.666, 2.724, 5.119], [7.486, 0.708, 13.43], [5.001, 9.706, 9.185], [1.562, 9.311, 12.272], [4.324, 0.111, 5.504], [2.386, 6.914, 5.724], [5.187, 4.408, 6.176], [7.48, 7.823, 7.61], [8.793, 7.532, 11.57], [4.714, 9.126, 6.049], [2.556, 3.998, 7.032], [10.372, 7.575, 11.308], [8.719, 4.578, 11.945], [1.619, 7.491, 16.393], [1.783, 1.752, 12.625], [6.7, 4.818, 6.553], [1.29, 4.928, 7.444], [8.478, 6.127, 12.3], [8.852, 9.693, 9.014], [6.394, 5.74, 23.893], [1.144, 8.494, 22.132], [2.306, 1.408, 17.601], [1.135, 5.766, 21.941], [6.427, 2.819, 15.56], [2.303, 8.557, 17.409], [7.417, 6.952, 16.624], [4.647, 8.496, 22.121], [4.646, 0.52, 21.936], [6.394, 0.49, 23.888], [8.235, 9.214, 15.034], [2.891, 5.741, 23.887], [9.896, 9.614, 22.43], [8.142, 1.776, 23.525], [3.296, 1.874, 19.267], [8.142, 7.025, 23.523], [6.948, 2.078, 17.369], [3.754, 0.051, 17.557], [5.034, 7.866, 15.941], [4.644, 1.778, 23.519], [4.642, 3.244, 22.13], [4.711, 0.006, 19.448], [6.326, 4.294, 20.171], [9.893, 8.178, 23.957], [2.418, 7.836, 14.998], [9.999, 3.621, 16.936], [6.391, 8.181, 23.945], [4.514, 3.55, 19.482], [4.643, 7.03, 23.514], [9.374, 2.005, 15.98], [6.391, 2.931, 23.954], [7.694, 0.388, 17.046], [1.139, 3.241, 22.13], [9.89, 5.736, 23.893], [8.149, 8.49, 22.132], [8.008, 8.85, 19.78], [9.889, 4.36, 22.423], [9.89, 2.929, 23.95], [8.06, 6.88, 19.354], [9.921, 4.325, 20.368], [8.189, 4.903, 19.714], [2.89, 4.362, 22.423], [9.821, 9.514, 20.291], [2.897, 8.18, 23.944], [3.682, 9.322, 15.889], [9.897, 0.488, 23.902], [2.752, 4.282, 16.306], [0.718, 0.263, 18.153], [2.891, 2.93, 23.95], [2.896, 9.613, 22.419], [8.149, 0.515, 21.945], [4.644, 5.765, 21.937], [2.978, 9.572, 20.159], [1.142, 1.777, 23.522], [2.898, 0.489, 23.887], [4.441, 4.432, 17.621], [5.472, 10.378, 15.602], [5.838, 9.161, 18.288], [9.213, 7.058, 17.436], [6.393, 4.362, 22.424], [8.14, 3.237, 22.13], [1.14, 7.027, 23.521], [1.336, 3.315, 17.751], [1.798, 5.984, 16.992], [8.141, 5.765, 21.941], [1.153, 9.221, 19.387], [5.727, 1.808, 18.886], [3.67, 5.218, 14.861], [1.139, 0.518, 21.941], [9.741, 5.273, 18.102], [6.4, 9.613, 22.419], [6.726, 9.038, 16.548], [4.785, 1.633, 14.497], [7.418, 3.747, 12.452], [4.795, 3.248, 12.953], [5.661, 5.803, 15.972], [2.974, 4.509, 20.221], [2.48, 6.145, 13.198], [8.219, 3.38, 18.148], [0.941, 3.921, 15.217], [5.646, 4.782, 12.487], [9.83, 10.303, 16.342], [1.124, 5.419, 19.57], [6.294, 5.624, 13.967], [1.532, 0.192, 13.609], [6.436, 9.851, 20.413], [8.175, 2.567, 14.216], [3.382, 10.388, 14.035], [3.303, 2.344, 15.999], [6.182, 4.868, 10.643], [1.424, 0.306, 15.552], [8.71, 8.947, 17.885], [0.452, 7.424, 19.002], [0.469, 6.178, 13.87]]}, "structure_after_r2SCAN": {"cell_angstrom": [10.5, 10.5, 29.0], "elements": "O O Si O O O O Si O O O Si O O O Si O Si Si O O O O O O O Si O Si Si O O O Si O O Si O Si O Si O O O O Si O O Si O Si O O O O Si O O Si O O Si Si O O Si Si O Si Si O O O O Hf O O O O O O O O O Hf Hf O Hf Hf O O Hf O Hf O O O Hf O Hf Hf O O O O O O Hf Hf O O O Hf Hf O O Hf O Hf O O Hf O O O Hf O O O O Hf Hf O Hf O O O Hf O O O O Hf Hf Sm O O Sm O Sm O O Ta Sm Sm O Ta O Sm O O O O O O O", "tags": "1000100110000110010010110010011010101111100110011111001110000100111100112212111222122212111221121121212122212211121212112222122111122211211121211111111111111111111111", "positions_angstrom": [[6.504, 9.415, 9.593], [10.329, 9.98, 5.268], [3.38, 1.358, 5.971], [6.757, 5.049, 8.165], [0.89, 9.322, 9.673], [6.169, 8.656, 5.468], [4.841, 9.188, 7.65], [3.881, 7.102, 10.438], [9.834, -0.051, 13.679], [3.032, 5.545, 5.043], [8.821, 7.913, 5.344], [7.364, 7.682, 6.011], [7.902, 3.769, 6.196], [7.947, 7.335, 10.076], [2.936, 2.349, 10.219], [0.332, 0.782, 6.086], [10.494, 8.426, 7.376], [4.005, 2.132, 9.039], [10.331, 9.633, 8.465], [9.469, 2.91, 8.192], [9.087, 4.301, 10.388], [4.723, 3.605, 8.792], [4.365, 6.355, 11.825], [4.804, 0.773, 9.516], [10.488, 4.592, 6.488], [1.016, 7.548, 5.077], [10.204, 3.552, 9.498], [3.54, 8.05, 5.705], [9.413, 3.357, 6.631], [8.302, 9.754, 13.512], [9.703, 3.796, 12.988], [0.295, 0.471, 7.69], [0.428, 2.505, 10.487], [10.304, 8.426, 5.746], [4.443, 6.218, 9.185], [1.853, 0.997, 5.65], [1.082, 8.271, 10.885], [8.338, 8.686, 12.296], [1.82, 2.741, 11.352], [1.995, 4.17, 12.006], [10.211, 4.705, 14.306], [9.912, 2.078, 5.764], [6.963, 6.157, 5.707], [-0.11, 7.7, 16.202], [0.816, 4.627, 8.954], [3.625, 4.202, 5.809], [1.872, 6.428, 7.208], [2.256, 7.143, 10.69], [7.69, 8.526, 9.038], [4.149, 8.686, 10.165], [5.509, 4.955, 9.181], [8.934, 4.569, 15.332], [3.558, 1.579, 7.578], [3.666, 2.724, 5.119], [7.274, 0.476, 13.287], [4.993, 9.696, 9.194], [1.368, 9.022, 12.292], [4.324, 0.111, 5.504], [2.386, 6.914, 5.724], [5.187, 4.408, 6.176], [7.48, 7.823, 7.61], [8.738, 7.37, 11.483], [4.714, 9.126, 6.049], [2.556, 3.998, 7.032], [10.295, 7.341, 11.079], [8.633, 4.456, 11.909], [1.459, 7.305, 16.432], [1.757, 1.556, 12.554], [6.7, 4.818, 6.553], [1.29, 4.928, 7.444], [8.371, 6.007, 12.251], [8.855, 9.652, 9.026], [6.225, 5.492, 23.855], [0.975, 8.246, 22.094], [2.143, 1.264, 17.647], [0.967, 5.519, 21.903], [6.238, 2.693, 15.498], [2.135, 8.381, 17.433], [7.291, 6.848, 16.589], [4.479, 8.248, 22.082], [4.478, 0.273, 21.898], [6.226, 0.242, 23.85], [8.058, 9.034, 14.93], [2.723, 5.494, 23.849], [9.728, 9.366, 22.392], [7.974, 1.529, 23.487], [3.11, 1.652, 19.311], [7.974, 6.778, 23.484], [6.685, 1.922, 17.321], [3.551, -0.107, 17.528], [4.866, 7.693, 15.892], [4.475, 1.531, 23.481], [4.474, 2.997, 22.092], [4.53, -0.224, 19.42], [6.174, 4.071, 20.144], [9.725, 7.931, 23.919], [2.253, 7.633, 15.034], [9.818, 3.491, 16.88], [6.223, 7.934, 23.906], [4.37, 3.305, 19.534], [4.475, 6.783, 23.476], [9.335, 1.848, 15.945], [6.223, 2.683, 23.916], [7.504, 0.293, 16.888], [0.971, 2.994, 22.091], [9.722, 5.489, 23.855], [7.981, 8.243, 22.094], [7.866, 8.666, 19.795], [9.72, 4.113, 22.384], [9.722, 2.681, 23.912], [7.887, 6.706, 19.358], [9.727, 4.077, 20.317], [8.015, 4.713, 19.695], [2.722, 4.114, 22.384], [9.667, 9.335, 20.272], [2.728, 7.933, 23.906], [3.514, 9.153, 15.877], [9.728, 0.241, 23.864], [2.605, 4.095, 16.318], [0.59, 0.092, 18.16], [2.723, 2.682, 23.912], [2.728, 9.366, 22.381], [7.981, 0.267, 21.906], [4.476, 5.518, 21.899], [2.826, 9.321, 20.14], [0.973, 1.53, 23.484], [2.73, 0.242, 23.848], [4.27, 4.146, 17.643], [5.261, 10.237, 15.558], [5.601, 9.015, 18.177], [9.048, 6.933, 17.48], [6.225, 4.115, 22.386], [7.972, 2.99, 22.092], [0.972, 6.78, 23.483], [1.15, 3.166, 17.725], [1.658, 5.801, 17.023], [7.972, 5.518, 21.903], [0.998, 9.052, 19.392], [5.549, 1.573, 18.882], [3.528, 5.008, 14.87], [0.971, 0.271, 21.903], [9.523, 5.111, 18.067], [6.232, 9.366, 22.381], [6.548, 8.888, 16.488], [4.565, 1.495, 14.345], [7.316, 3.635, 12.371], [4.665, 3.22, 12.784], [5.573, 5.56, 16.004], [2.832, 4.251, 20.222], [2.366, 6.07, 13.215], [7.978, 3.238, 18.029], [0.793, 3.856, 15.192], [5.582, 4.73, 12.41], [9.691, 10.117, 16.309], [0.979, 5.212, 19.519], [6.167, 5.559, 13.906], [1.398, -0.011, 13.552], [6.232, 9.572, 20.361], [8.072, 2.33, 14.153], [3.226, 10.104, 13.921], [3.082, 2.153, 15.956], [6.198, 4.923, 10.6], [1.326, 0.044, 15.457], [8.474, 8.833, 17.878], [0.229, 7.29, 18.961], [0.255, 6.083, 13.805]]}, "notes_on_the_results": {"known_limit": "Where our DFT code holds a lanthanide's 4f shell in the core, it uses pslibrary's PAW files with an added f projector. That projector was set by agreement with VASP, so a repeat in VASP isn't wholly independent. "}, "run_times": ["melt and quench of 2 cells with the learned potential PET-MAD, 64 runs (166 atoms): 3,091 to 5,809 s each on 4 vCPUs (AMD EPYC, Intel Xeon).", "r²SCAN relaxation in our DFT code, 128 runs (166 atoms): 147 to 1,119 s each on 16 vCPUs (AMD EPYC, Intel Xeon).", "HSE06 single point in our DFT code, 4 runs (166 atoms): 480 to 665 s each on 16 vCPUs (AMD EPYC)."]}